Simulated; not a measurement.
{"formula": "Na6O(PO4)I", "space_group": "F-43m", "property": "relaxed structure and formation energy", "method": {"name": "r²SCAN", "program": "dft", "known_error": "On oxides and halides in our tests, it missed measured formation enthalpies by 0.07 eV per atom and volumes by 1% on average. Its competing phases and elements may have used any of our builds. Put on one zero, their energies agreed within 0.13 meV per atom in nine of ten, but about one magnetic run in fifty ended in another state."}, "notes": ["A learned potential took the relaxation's first steps, and DFT finished it. No distortion of lower symmetry was looked for, except any that an order of spins or orbitals brings, so the crystal may be unstable against one.", "The values with spin–orbit coupling rest on a further run, with no atom moved. All the others leave it out.", "The hull is built from a list of measured and predicted phases of these elements, in the same method. Most of those were relaxed by a learned potential and then loosely by DFT, which in a few left the potential's cell as it was.", "A label such as O1 counts that element's sites, in the structure's order.", "Our list of phases has no other structure of this formula, so none was compared.", "The gap in r²SCAN is typically 20 to 30% too narrow, by our tests."], "structure": {"cell": {"a": 9.464}, "sites": [["Na", "24f", 0.2353, 0, 0], ["P", "4c", 0.25, 0.25, 0.25], ["O", "4a", 0, 0, 0], ["O", "16e", 0.3449, 0.3449, 0.3449], ["I", "4d", 0.75, 0.75, 0.75]], "relaxed_in": "r²SCAN", "before_relaxation": {"source": "a calculated one, made by putting other elements into a structure from the Materials Project or the Crystallography Open Database and relaxing it with the learned potential PET-OMat", "space_group": "F-43m", "cell": {"a": 9.604}, "sites": [["Na", "24f", 0.2349, 0, 0], ["P", "4c", 0.25, 0.25, 0.25], ["O", "4a", 0, 0, 0], ["O", "16e", 0.3444, 0.3444, 0.3444], ["I", "4d", 0.75, 0.75, 0.75]]}}, "values": {"formation_energy_eV_per_atom": -1.999, "energy_above_hull_meV_per_atom": 9, "cohesive_energy_eV_per_atom": 3.95, "band_gap_eV": 3.13, "gap_is_direct": false, "least_direct_gap_eV": 3.2, "density_g_per_cm3": 2.94, "volume_Å3_per_atom": 16.3, "magnetic_order": "none", "formation_energy_with_spin_orbit_eV_per_atom": -1.997, "band_gap_with_spin_orbit_eV": 3.12, "least_direct_gap_with_spin_orbit_eV": 3.19, "dimensions_of_bonding": 3, "is_polar": false, "nearest_neighbours_Å": {"P–O": 1.56, "Na–O": 2.23, "Na–I": 3.35}, "neighbours": {"Na": "3 O (1 at 2.23 and 2 at 2.32 Å), 4 Na at 3.15 Å and 2 I at 3.35 Å [NaO₃I₂ trigonal bipyramid]", "P": "4 O at 1.56 Å", "O1": "6 Na at 2.23 Å", "O2": "1 P at 1.56 Å and 3 Na at 2.32 Å", "I": "12 Na at 3.35 Å"}, "shortest_distances_of_other_pairs_Å": {"Na–P": 3.35}, "lowest_mixture_of_other_formulas": [{"formula": "Na3PO4", "space_group": "P-42_1c", "share_of_atoms": 0.615, "formation_energy_eV_per_atom": -2.371, "structure_is_from": "the Materials Project"}, {"formula": "Na3OI", "space_group": "Pm-3m", "share_of_atoms": 0.385, "formation_energy_eV_per_atom": -1.428, "structure_is_by_analogy": true}], "energy_above_that_mixture_meV_per_atom": 9}, "notes_on_the_results": {"notes": ["Through its 3 O and 2 I, Na shares edges with 8 Na, and corners with 15 Na (Na–O/I–Na 90 to 180°) and 2 P. Through its 4 O, P shares corners with 12 Na.", "The formation energy is relative to bcc Na, black P (measured enthalpies usually start from red P or else from white P, which lies higher), O₂ molecules and solid I₂.", "No moments survive from a start with parallel spins.", "The band gap is indirect, from W to Γ. The least direct gap lies at Γ."]}, "run_times": {"relaxation_and_ground_state": ["The learned potential PET-MAD, first guess at the structure, which DFT may not use (13 atoms): 11 s on 4 vCPUs (AMD EPYC).", "r²SCAN single point, 3 runs (13 atoms): from 7 s (3×3×3 k-mesh) to 15 s (4×4×4 k-mesh, spin-polarised) on 4 vCPUs (Intel Xeon), summing to 36 s.", "r²SCAN relaxation (13 atoms, 4×4×4 k-mesh, 5 steps): 16 s on 4 vCPUs (Intel Xeon).", "r²SCAN single point with band energies, 2 runs (13 atoms, 4×4×4 k-mesh): 11 s (bands at 21 k-points) and 14 s (bands at 12 k-points) on 4 vCPUs (Intel Xeon).", "r²SCAN+SOC single point with band energies (13 atoms, 3×3×3 k-mesh, bands at 10 k-points): 26 s on 4 vCPUs (Intel Xeon).", "Together these used 7.6 vCPU-minutes."]}}